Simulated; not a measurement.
{"step": "Ir(acac)3* → Ir(CH3C(O)CC(CH3)O)(acac)2* + H*", "covered_by": "NH*, 10 in the cell, or 5.5 a nm²", "abbreviations": {"acac": "acetylacetonate, C5H7O2"}, "face": "Ir(211)", "about": "Part of a network of reactions for the thermal atomic layer deposition of Ir on itself. The slab was cut from the crystal at rev-vdW-DF2's lattice (a = 3.859 Å), and is 8.5 Å thick, with its lowest 50% of atoms held. It has (111) terraces three atoms wide, between (100) steps. In rev-vdW-DF2's tests of this slab with Cl, CO and an adatom, a finer k-mesh than the energies' moved an energy of adsorption by up to 0.008 eV (0.4%), a wider cell (where the site was the same) by 0.009 eV (0.5%), and more held layers by 0.02 eV (1.2%), where the percentages are of those energies' mean size.", "method": "Plane-wave PAW DFT in our DFT code. rev-vdW-DF2 made the structures and vibrations, from starts that learned potentials proposed, and r²SCAN+rVV10, optB88-vdW and RPBE are single points on those structures. optB88-vdW is close kin to rev-vdW-DF2, so their agreement shows little. RPBE has no dispersion, so it binds large fragments too weakly, to the slab and to each other. A star marks what is adsorbed. Energies are electronic, with no zero-point energy unless they say so. PET-MAD ran with D3 dispersion. The slab is Ir120, with its lowest 60 atoms held, in a cell of 1.82 nm² by 30 Å, with a dipole correction. Its k-mesh is 2×2 shifted for structures and 2×2 shifted for energies, which are extrapolated from a Gaussian smearing of 0.2 eV. Each energy had a search for lower electronic states. rev-vdW-DF2's also tested for a magnet, and the other methods have spin only where it found one. In a bond or a structure the slab's atoms are marked (s) and the layer's (l), and z is from the slab's highest atom under the layer alone. Atoms count as bonded within 1.22 times the sum of their covalent radii plus 0.1 Å, and hollows of different stacking aren't told apart. Wavenumbers are with the slab held still, so by the reduced mass the stretch of a bond to one of its atoms is too low, by up to about half where that atom is much the lighter. The layer is held still too, so the stretch of a heavy atom's bond to one of its light atoms can be several times too low. The layer's copies are spectators, and whatever the equation names is added to them. Every structure has that same count, which stay whole on the slab but are arranged anew, and its energy is taken against the layer alone, as its own search arranged it, which needn't be the lowest way. What is added can squeeze the spectators into the rest of a small cell, which can cost more than on a wide face at this coverage. Only a metal atom that is added, bare or in a complex, may bond to spectators, and not if one of its ligands is their like. Any other bond to one counts as another species, and so as another step. Whether such a layer would form, or last at a process's temperature, isn't tested here. Each reactant and product is at its lowest found, in a cell of its own with the whole layer. But Ir(acac)3* was sought by landing the free molecule, so a lower form may lie behind a barrier. A path may pass through such a form, and the values still count from the given one.", "the_layer_alone_in_rev-vdW-DF2": {"copies_by_their_bonds": {"N to 3 Ir": 6, "N to 2 Ir": 4}}, "search": "The learned potential PET-MAD began 18 scans and 40 guesses with the bonds half made, tried tops in 64 further arrangements of the spectators, and refined the lowest. A further search put DFT's top on the clean face among the spectators. DFT tried only the lowest few paths, and a lower one may exist. Moves between sites, of the spectators too, are taken to be faster than the step.", "known_errors": ["Against 15 barriers of small molecules on Ru, Rh, Ir and NiAl, derived from measurements (three are those of functionals that match molecular beams, one of them RPBE), the mean absolute error was 0.41 eV (46% of the mean size) in rev-vdW-DF2, 0.50 (55%) in r²SCAN+rVV10, 0.35 (39%) in optB88-vdW and 0.16 (18%) in RPBE. On average rev-vdW-DF2 put the 7 from the gas 0.56 eV (77%) too low, the 5 splittings on the surface 0.29 eV (31%) too low and the 3 recombinations 0.28 eV (22%) too high. In rev-vdW-DF2, 29 differences between them of over 0.2 eV (0.87 on average) were 58% off, and 86% had the right sign. So rev-vdW-DF2 missed our pass mark (0.2 eV and 25%, with differences under 50% off and 85% right in sign). RPBE met it. Trends between faces are barely tested. No measured case had a halogen, a precursor or a large ligand, or was on Mo or a silicide.", "In all 26 whole reactions that were checked against tabulated enthalpies (of metal halides, carbonyls and RuO₄), all four methods put the way from the gaseous precursor to the film too far uphill, by a mean 1.6 to 1.9 eV a molecule (47% to 57% of the mean size). Their spread doesn't show this error, and how it's shared among the steps is unknown.", "That check is of clean faces. Among spectators only two values were checked, water's binding among O on Ru and CO's barrier to burning among O on Rh (with 0.44 of a layer, against the measured 0.5), and the mean absolute error was 0.18 eV (20% of the mean size) in rev-vdW-DF2, 0.33 (37%) in r²SCAN+rVV10, 0.18 (21%) in optB88-vdW and 0.27 (30%) in RPBE. These are too few for a pass.", "A lower arrangement may exist. A fragment that is no step's reactant has seldom had such a start.", "Of 161 random states and tops on covered faces, a search twice as long from another seed found one lower by over 0.1 eV for 29 (18%), by 1.12 eV at most, and only a higher one for 25. It found one for 1 of the 2 that had none.", "In 14 random cases with no spin in the narrower cells, VASP's r²SCAN+rVV10 gave the saddles' heights over their two ends within 0.008 eV of this program's on average (1.0% of their mean size), and 0.04 eV at worst."], "outcome": "The top is a saddle that was converged on DFT's forces, with a negative curvature along its mode. DFT relaxations from its two sides gave the structures before and after it. Those could stop at 0.05 eV/Å, so either may be a shelf and no true minimum.", "top_above_the_reactants_eV": {"covered": {"rev-vdW-DF2": 0.88, "r²SCAN+rVV10": 0.92, "optB88-vdW": 0.95, "RPBE": 0.81, "range": "0.14 eV, 16% of their mean size (0.07 eV without RPBE)"}, "clean": {"rev-vdW-DF2": 0.65, "r²SCAN+rVV10": 0.43, "optB88-vdW": 0.77, "RPBE": 1.73}}, "top_above_the_free_molecule_eV": {"covered": {"rev-vdW-DF2": -0.42, "r²SCAN+rVV10": -1.12, "optB88-vdW": -0.48, "RPBE": 2.94, "range": "4.06 eV, 327% of their mean size (0.70 eV without RPBE)", "signs": "differ, but only by RPBE's"}, "clean": {"rev-vdW-DF2": -2.57, "r²SCAN+rVV10": -3.56, "optB88-vdW": -2.55, "RPBE": 1.39}}, "rise_of_the_top_from_the_clean_face_eV": {"rev-vdW-DF2": 2.15, "r²SCAN+rVV10": 2.44, "optB88-vdW": 2.07, "RPBE": 1.55, "range": "0.89 eV, 43% of their mean size (0.37 eV without RPBE)", "signs": "agree"}, "rates": {"about": "By transition-state theory, at kT/h over the highest in free energy of the top and the two sides, with no tunnelling, diffusion or count of equivalent paths. Where two fragments meet, a constant is per site, and is to be multiplied by both coverages. The adsorbate's atoms vibrate harmonically on a rigid slab, with imaginary modes and those under 50 cm⁻¹ raised to that, which understates the entropy of what is loosely bound. They leave out the layer's own vibrations and the entropy of its arrangements. The products apart have no energy here, so no rise to them is counted.", "°C": [200, 300, 400], "forward": {"rev-vdW-DF2_zero_point_change_to_the_top_eV": -0.2, "rev-vdW-DF2_prefactor_over_the_top_at_300_°C_per_s": "4.5e+12", "log10_rate_constant_per_s": {"rev-vdW-DF2": [5.4, 6.7, 7.7], "r²SCAN+rVV10": [5.0, 6.4, 7.4], "optB88-vdW": [4.7, 6.1, 7.2], "RPBE": [6.1, 7.3, 8.2], "range": [1.4, 1.2, 1.0], "range_without_RPBE": [0.7, 0.6, 0.5]}}, "from_the_gas": {"about": "Of an ideal gas that is trapped at every collision, and then either leaves or takes this step, on 15 sites a nm². It assumes a free way to where the path begins, which may be a ready hole in the layer, so the real chance may be orders of magnitude lower.", "collisions_per_site_and_s_at_10_Pa": [3600.0, 3300.0, 3100.0], "log10_chance_per_collision_if_the_way_in_is_free": {"rev-vdW-DF2": [-2.6, -3.6, -4.3], "r²SCAN+rVV10": [0.0, 0.0, 0.0], "optB88-vdW": [-2.0, -3.1, -3.9], "RPBE": [-38.4, -33.2, -29.5], "range": [38.4, 33.2, 29.5], "range_without_RPBE": [2.6, 3.6, 4.3]}}}, "in_rev-vdW-DF2": {"apart": {"Ir(acac)3*": "C to 1 Ir (×3); O to 1 Ir"}, "along_the_path": {"before": {"eV_against_the_top_on_the_structures_mesh": -0.88, "parting_C8–H9_Å": 1.09, "bonded": "C to 1 Ir (×3); O to 1 Ir"}, "top": {"eV_against_the_top_on_the_structures_mesh": 0.0, "parting_C8–H9_Å": 1.63, "bonded": "C to 1 Ir (×3); H to 2 Ir; O to 1 Ir"}, "after": {"eV_against_the_top_on_the_structures_mesh": -0.22, "parting_C8–H9_Å": 2.4, "bonded": "C to 1 Ir (×3); H to 2 Ir; O to 1 Ir"}}, "at_the_top": {"bonds_to_the_slab_Å": {"C8–Ir(s)": [2.09], "H9–Ir(s)": [1.83, 1.91], "C20–Ir(s)": [2.17], "O21–Ir(s)": [2.13], "C22–Ir(s)": [2.19]}, "own_bonds_Å": {"C2–C6": 1.5, "Ir1–O7": 2.01, "C6–O7": 1.28, "C6–C8": 1.44, "C8–C10": 1.4, "C10–C11": 1.5, "Ir1–O15": 2.03, "C10–O15": 1.31, "C16–C20": 1.5, "Ir1–O21": 2.06, "C20–O21": 1.41, "C20–C22": 1.45, "C22–C24": 1.45, "C24–C25": 1.5, "Ir1–O29": 2.03, "C24–O29": 1.27, "C30–C34": 1.51, "Ir1–O35": 2.01, "C34–O35": 1.29, "C34–C36": 1.4, "C36–C38": 1.41, "C38–C39": 1.51, "Ir1–O43": 2.01, "C38–O43": 1.28}, "bader_charge_e": -0.4, "bader_charges_e": {"Ir1": 1.55, "C2": 0.01, "C6": 0.75, "O7": -1.05, "C8": -0.22, "C10": 0.68, "C11": 0.0, "O15": -1.05, "C16": 0.03, "C20": 0.41, "O21": -0.99, "C22": -0.11, "C24": 0.79, "C25": 0.01, "O29": -1.05, "C30": 0.03, "C34": 0.72, "O35": -1.07, "C36": -0.05, "C38": 0.74, "C39": 0.03, "O43": -1.05}, "work_function_eV": {"the_layer_alone": 3.87, "with_it": 3.43}, "wavenumbers_cm-1": "769i 8i 29 40 50 59 67 73 77 83 96 120 136 151 160 162 172 186 191 203 207 213 218 221 231 241 242 257 264 268 277 304 309 329 354 366 372 415 428 439 463 472 476 517 518 535 598 610 620 627 643 649 673 680 689 690 754 770 811 876 891 922 926 942 975 979 998 999 1002 1004 1010 1012 1014 1017 1018 1022 1076 1088 1191 1193 1220 1234 1263 1310 1333 1336 1338 1343 1349 1351 1380 1391 1398 1402 1404 1408 1411 1411 1418 1422 1423 1426 1432 1437 1455 1458 1484 1516 1527 2905 2917 2921 2925 2949 2954 2964 2975 2988 2990 3004 3008 3011 3013 3015 3025 3037 3051 3052 3109", "to_the_nearest_spectators_Å": ["H27–H(l) 2.38", "H17–H(l) 2.52", "C11–H(l) 2.55"], "structure_Å": "Ir1 0.00 0.00 3.65; C2 -1.45 -3.69 2.29; H3 -1.00 -4.53 1.74; H4 -1.61 -4.00 3.34; H5 -2.43 -3.45 1.85; C6 -0.56 -2.48 2.34; O7 -1.13 -1.42 2.78; C8 0.85 -2.55 2.04; H9 1.36 -3.90 1.28; C10 1.84 -2.04 2.89; C11 3.29 -2.42 2.76; H12 3.48 -3.05 1.89; H13 3.93 -1.52 2.72; H14 3.59 -2.96 3.68; O15 1.58 -1.25 3.91; C16 2.36 2.62 2.09; H17 2.43 3.71 1.92; H18 3.07 2.13 1.41; H19 2.62 2.39 3.14; C20 0.96 2.12 1.82; O21 0.88 0.72 1.93; C22 -0.19 2.91 2.19; H23 -0.01 3.97 2.40; C24 -1.41 2.42 2.80; C25 -2.62 3.29 2.85; H26 -3.05 3.29 3.86; H27 -3.38 2.88 2.16; H28 -2.39 4.32 2.52; O29 -1.54 1.28 3.37; C30 1.79 2.73 6.41; H31 1.65 2.90 7.49; H32 2.85 2.51 6.22; H33 1.55 3.66 5.87; C34 0.94 1.60 5.90; O35 1.04 1.42 4.63; C36 0.14 0.86 6.78; H37 0.18 1.16 7.83; C38 -0.69 -0.23 6.47; C39 -1.47 -0.91 7.56; H40 -2.55 -0.86 7.33; H41 -1.20 -1.97 7.60; H42 -1.29 -0.46 8.54; O43 -0.88 -0.73 5.30; Ir(s) 0.97 -2.58 -0.04; Ir(s) 1.62 -5.20 0.02; Ir(s) -0.02 2.82 0.01; Ir(s) 0.48 0.15 -0.08; H(l) -4.25 4.83 1.09; H(l) 2.36 6.11 1.15; H(l) 3.08 -0.68 0.92"}}, "notes": ["In RPBE the reactant lies above the free molecule at this structure, so barriers and rates from that state mean little there."], "doubts": ["The barrier to getting through the layer from the gas has no estimate here, and may be what limits this step."], "run_times": ["a search for a fragment's layers with the learned potential PET-MAD (200 atoms): 4,865 s on 16 vCPUs (AMD EPYC).", "anneals by molecular dynamics, and relaxations with a learned potential, and not DFT (140 atoms): 32 s on one shared H100.", "relaxations with a learned potential, and not DFT (140 atoms): 1 s on one shared H100.", "rev-vdW-DF2 relaxation of a slab in our DFT code, 5 runs (140 atoms): 358 to 761 s each on 16 vCPUs (AMD EPYC, Intel Xeon).", "rev-vdW-DF2 single point on a slab in our DFT code, with a search for lower electronic states, 4 runs (140 to 183 atoms): 190 to 1,808 s each on 16 vCPUs (Intel Xeon).", "a search for a fragment's poses with the learned potential PET-MAD (163 atoms): 3,095 s on 16 vCPUs (AMD EPYC).", "a search for a step's saddles with the learned potential PET-MAD, 3 runs (163 to 183 atoms): 948 to 4,818 s each on 16 vCPUs (AMD EPYC, Intel Xeon).", "a search for a fragment's poses among spectators with the learned potential PET-MAD (183 atoms): 1,762 s on 16 vCPUs (Intel Xeon).", "rev-vdW-DF2 search for a saddle and its ends in our DFT code, with the learned potential PET-MAD choosing the steps, 3 runs (183 atoms): 1,984 to 7,236 s each on 16 vCPUs (AMD EPYC, Intel Xeon).", "r²SCAN+rVV10 single point on a slab in our DFT code, with a search for lower electronic states, 2 runs (140 to 183 atoms): 368 to 764 s each on 16 vCPUs (AMD EPYC, Intel Xeon).", "optB88-vdW single point on a slab in our DFT code, with a search for lower electronic states, 2 runs (140 to 183 atoms): 133 to 280 s each on 16 vCPUs (AMD EPYC, Intel Xeon).", "RPBE single point on a slab in our DFT code, with a search for lower electronic states, 2 runs (140 to 183 atoms): 72 to 110 s each on 16 vCPUs (AMD EPYC).", "rev-vdW-DF2 force constants of an adsorbate by finite differences in our DFT code, 8 runs (183 atoms): 1,818 to 5,215 s each on 16 vCPUs (AMD EPYC, Intel Xeon)."]}